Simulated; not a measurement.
{"formula": "KVF4", "space_group": "Pna2_1", "property": "orbital make-up of the electronic states", "method": {"name": "r²SCAN+U (U = 1 eV on V), with Löwdin's projections of the states", "program": "our DFT code", "known_error": "In our tests on eleven compounds of Cr to Ni, VASP's U, which acts on other orbitals than our DFT code's, gave the d states 1 to 9 points more of the valence edge, in one made the lowest empty state another band's, and moved the d states' centre up by up to 0.4 eV and the anion's p down by up to 0.6 in the five where those were compared, while another choice of orbitals often changes a share by 10 to 60% of itself."}, "notes": ["Our DFT code projects the states on free atoms' orbitals, made orthogonal by Löwdin's method, and our own script averages over energy, so counts and shares are approximate.", "A shell's centre is the mean energy of the middle 80% of its filled states, over all its element's atoms, and its marks are the means around their 10% and 90% points. Its count includes its share of the bonds, so a formally empty shell has one too.", "What a shell has below the lowest energy that is counted, as in the 2s bands of N, O and F, is left out, so its count can be short.", "Energies are from the valence-band top, and states are counted down to −12 eV, or −17 for K 3p. A shell may have gaps between its marks, so its centre is a mean and needn't be a level. Weight in a distant band can pull a mark far out, and the centre too.", "The U lowers the filled states of the shell that it acts on and raises the empty ones, so these figures depend on its size.", "The shares of the highest filled and the lowest empty state are means over any states that are degenerate with them. Those within 0.3 eV can differ, since a flatter band nearby can outweigh that state.", "The rest of the states lies in shells that aren't named, such as most elements' outer s, or in no orbital, as between the atoms. Most metals' empty p shells aren't projected on, so their neighbours' counts and shares take in part of that weight.", "The remaining notes are on the crystal's structure and ground state.", "In our tests on five chlorides and bromides, the gap in r²SCAN with a U was up to 1.5 eV too narrow. We have tested no fluoride, whose gap may be several eV too narrow.", "r²SCAN+U can choose the wrong magnetic order, or give one to a crystal that really has none.", "With a U, an order of the d orbitals can distort a crystal far more than it really does."], "caution": "The crystal's structure or ground state is in some doubt; see the notes after the results.", "structure": {"cell": {"a": 12.224, "b": 7.774, "c": 7.598}, "sites": [["K", "4a", 0.0123, 0.1237, 0], ["K", "4a", 0.0285, 0.625, 0.0012], ["V", "4a", 0.2478, 0.3741, 0.2515], ["V", "4a", 0.2478, 0.3742, 0.7499], ["F", "4a", 0.0961, 0.3633, 0.2057], ["F", "4a", 0.0964, 0.3643, 0.7986], ["F", "4a", 0.1008, 0.8858, 0.7988], ["F", "4a", 0.1015, 0.8851, 0.1995], ["F", "4a", 0.2111, 0.4181, 0.5058], ["F", "4a", 0.2172, 0.8303, 0.4954], ["F", "4a", 0.2456, 0.6189, 0.2022], ["F", "4a", 0.2458, 0.6292, 0.7994]], "relaxed_in": "r²SCAN+U (U = 1 eV on V)", "starting_structure": "a calculated one from the Materials Project"}, "values": {"filled_shells": {"K 3p": {"electrons_per_atom": 6.0, "centre_eV": -12.15, "lower_mark_eV": -12.3, "upper_mark_eV": -12.0}, "V 3d": {"electrons_per_atom": 2.9, "centre_eV": -2.34, "lower_mark_eV": -6.1, "upper_mark_eV": 0.0}, "F 2p": {"electrons_per_atom": 5.6, "centre_eV": -4.64, "lower_mark_eV": -6.1, "upper_mark_eV": -3.6}}, "shares_within_0.3_eV_of_the_valence_band_top_percent": {"V 3d": 81, "F 2p": 18, "the rest": 1}, "shares_within_0.3_eV_of_the_conduction_band_bottom_percent": {"V 3d": 87, "F 2p": 12, "the rest": 2}, "shares_of_the_highest_filled_state_percent": {"V 3d": 79, "F 2p": 19, "the rest": 2}, "shares_of_the_lowest_empty_state_percent": {"V 3d": 87, "F 2p": 11, "the rest": 1}}, "ground_state": {"method": "r²SCAN+U", "program": "our DFT code", "energy_above_hull_meV_per_atom": 0, "magnetic_order": "antiferromagnetic", "kind_of_order_is_decided_in_this_method": false}, "notes_on_the_results": {"notes": ["The highest energy at which K 3p holds most of the states is −12.00 eV, and the next band begins 4.95 eV above that.", "The remaining notes are on the crystal's structure and ground state.", "The crystal's structure is within 0.1 Å of space group Pnma.", "The crystal's relaxation began in space group Pnma with 48 atoms in the primitive cell, and didn't keep that symmetry.", "The magnetic order is undecided, since the lowest states are too close to rank with confidence.", "The electrons with a U may settle in several states, and this is the lowest that a search found in this cell."]}, "run_times": {"this_property": ["Our DFT code, r²SCAN+U single point with density of states (48 atoms, 48 k-points, 280-point k-mesh for the density of states, spin-polarised): 13 min on 16 vCPUs (AMD EPYC)."]}}